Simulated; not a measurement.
{"formula": "CrFe14Ir", "space_group": "Cmmm", "property": "relaxed structure and formation energy", "method": {"name": "r²SCAN", "program": "dft", "known_error": "On magnetic metals in our tests, it missed measured formation enthalpies by 0.08 eV per atom and volumes by 2% on average. Its competing phases and elements may have used any of our builds. Put on one zero, their energies agreed within 0.13 meV per atom in nine of ten, but about one magnetic run in fifty ended in another state."}, "notes": ["A learned potential took the relaxation's first steps, and DFT finished it. No distortion of lower symmetry was looked for, except any that an order of spins or orbitals brings, so the crystal may be unstable against one.", "The values with spin–orbit coupling rest on a further run, with no atom moved and the spins started along c. All the others leave it out.", "The hull is built from a list of measured and predicted phases of these elements, in the same method. Most of those were relaxed by a learned potential and then loosely by DFT, which in a few left the potential's cell as it was.", "In our tests the cohesive energies of 22 transition metals missed by 0.4 eV per atom on average, and a compound carries its elements' errors in proportion.", "The states at the Fermi level are averaged over about 0.1 eV.", "A label such as Fe1 counts that element's sites, in the structure's order.", "The formation energy is relative to antiferromagnetic bcc Cr, ferromagnetic bcc Fe and fcc Ir.", "Our list of phases has no other structure of this formula, so none was compared.", "r²SCAN puts the magnetic metals Cr, Fe and Co too low in energy beside many of their compounds, so one that has been made can seem unstable, most of all where that element is among its competing phases. In our tests, the formation energies of CoSb, Co₂P, Zr₂Co, HfCo₂, FeGe, FeSi and Cr₃Si lay about 0.1 to 0.2 eV per atom above measured ones, but those of Pt's alloys with Cr or Fe (CrPt₃, FePt, FePt₃ and Fe₃Pt) lay about as far below.", "The magnetic orders were compared without spin–orbit coupling, which is strong on Ir, and can change which is lowest.", "r²SCAN can give a metal moments that are too large, or that the real one lacks, and can choose the wrong order."], "values": {"formation_energy_eV_per_atom": -0.034, "energy_above_hull_meV_per_atom": 14, "cohesive_energy_eV_per_atom": 4.78, "band_gap_eV": 0.0, "states_at_fermi_level_per_eV_per_atom": 0.49, "unenhanced_sommerfeld_coefficient_mJ_per_K2_per_mol_of_atoms": 1.14, "density_g_per_cm3": 8.85, "volume_Å3_per_atom": 12.04, "magnetic_order": "ferrimagnetic", "kind_of_order_is_decided_in_this_method": true, "net_moment_μB_per_formula_unit": 34.89, "formation_energy_with_spin_orbit_eV_per_atom": -0.034, "band_gap_with_spin_orbit_eV": 0.0, "states_at_fermi_level_with_spin_orbit_per_eV_per_atom": 0.48, "dimensions_of_bonding": 3, "is_polar": false, "nearest_neighbours_Å": {"Fe–Fe": 2.44, "Cr–Fe": 2.51, "Fe–Ir": 2.51}, "neighbours": {"Cr": "12 Fe (4 at 2.51, 4 at 2.54 and 4 at 2.91 Å) and 2 Ir at 2.86 Å", "Fe1, Fe2 and Fe4": "14 Fe (8 at 2.44 to 2.51 and 6 at 2.86 to 2.90 Å)", "Fe3": "10 Fe (4 at 2.50, 2 at 2.86 and 4 at 2.94 Å), 2 Cr at 2.51 Å and 2 Ir at 2.51 Å", "Fe5": "12 Fe (8 at 2.48 to 2.51 and 4 at 2.86 to 2.90 Å), 1 Cr at 2.91 Å and 1 Ir at 2.91 Å", "Fe6": "12 Fe (6 at 2.44 to 2.51 and 6 at 2.86 to 2.94 Å), 1 Cr at 2.54 Å and 1 Ir at 2.54 Å", "Ir": "12 Fe (4 at 2.51, 4 at 2.54 and 4 at 2.91 Å) and 2 Cr at 2.86 Å"}, "lowest_mixture_of_other_formulas": [{"formula": "Fe15Ir", "space_group": "Pm-3m", "share_of_atoms": 0.875, "formation_energy_eV_per_atom": -0.048, "structure_is_by_analogy": true}, {"formula": "Fe7Ir", "space_group": "Im-3m", "share_of_atoms": 0.062, "formation_energy_eV_per_atom": -0.096, "structure_is_by_analogy": true}, {"formula": "Cr", "share_of_atoms": 0.062}], "energy_above_that_mixture_meV_per_atom": 14}, "structure": {"cell": {"a": 5.723, "b": 8.253, "c": 8.155}, "sites": [["Cr", "2a", 0, 0, 0], ["Fe", "2c", 0.5, 0, 0.5], ["Fe", "2d", 0, 0, 0.5], ["Fe", "4e", 0.25, 0.25, 0], ["Fe", "4f", 0.25, 0.25, 0.5], ["Fe", "8n", 0, 0.2498, 0.251], ["Fe", "8o", 0.2498, 0, 0.2574], ["Ir", "2b", 0.5, 0, 0]], "relaxed_in": "r²SCAN", "before_relaxation": {"source": "a calculated one from the Alexandria database", "space_group": "Cmmm", "cell": {"a": 5.717, "b": 8.184, "c": 8.132}, "sites": [["Cr", "2a", 0, 0, 0], ["Fe", "2c", 0.5, 0, 0.5], ["Fe", "2d", 0, 0, 0.5], ["Fe", "4e", 0.25, 0.25, 0], ["Fe", "4f", 0.25, 0.25, 0.5], ["Fe", "8n", 0, 0.2503, 0.2512], ["Fe", "8o", 0.246, 0, 0.2549], ["Ir", "2b", 0.5, 0, 0]]}}, "run_times": {"relaxation_and_ground_state": ["The learned potential PET-OMat, first guess at the structure, which DFT may not use (16 atoms): 8 s on 4 vCPUs (AMD EPYC).", "r²SCAN single point (16 atoms, 48 k-points, spin-polarised): 95 s on 4 vCPUs (Intel Xeon).", "r²SCAN single point (16 atoms, 256 k-points, spin-polarised, light settings): 76 s on 16 vCPUs (Intel Xeon).", "r²SCAN relaxation, 2 runs (16 atoms, 240 k-points, spin-polarised): 21 s (6 steps) and 26 s (7 steps) on 16 vCPUs (AMD EPYC).", "r²SCAN single point (16 atoms, 256 k-points, light settings): 25 s on 4 vCPUs (Intel Xeon).", "r²SCAN single point, 90 runs (16 atoms, spin-polarised): from 10 s to 5.0 min (both of those: 256 k-points, light settings) on 16 vCPUs, summing to 72 min.", "r²SCAN single point with band energies (16 atoms, 1,024 k-points, bands at 208 k-points, spin-polarised): 77 s on 16 vCPUs (AMD EPYC).", "r²SCAN single point with density of states (16 atoms, 108 k-points, 864-point k-mesh for the density of states, spin-polarised): 27 s on 16 vCPUs (AMD EPYC).", "r²SCAN+SOC single point with density of states (16 atoms, 108 k-points, 864-point k-mesh for the density of states): 2.1 min on 16 vCPUs (Intel Xeon).", "Together these used 21 vCPU-hours."]}}